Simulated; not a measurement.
{"formula": "CH3ON5", "space_group": "Cc", "property": "spin–orbit splittings at the band edges", "method": {"name": "r²SCAN with spin–orbit coupling", "program": "dft", "known_error": "In our tests on 11 semiconductors with no atom heavier than tellurium, r²SCAN's split-off energies were typically 5% under the measured ones (in Carrier and Wei, arXiv:cond-mat/0403409), while its gaps are usually too narrow, and its spin splittings have had only one test against measurement (Sakano et al., arXiv:1205.3005)."}, "notes": ["The bands, and so the gap, were made self-consistent with spin–orbit coupling, with no atom moved.", "The remaining notes are on the crystal's structure and ground state.", "In a crystal of molecules, the gap in r²SCAN+rVV10 was typically 35 to 45% narrower than by G₀W₀ in our tests."], "structure": {"cell": {"a": 11.639, "b": 3.466, "c": 10.173, "beta": 114.91}, "sites": [["C", "4a", 0, 0.1078, 0], ["H", "4a", 0.0603, 0.185, 0.7118], ["H", "4a", 0.3226, 0.4792, 0.9811], ["H", "4a", 0.3316, 0.2551, 0.3383], ["O", "4a", 0.0396, 0.4294, 0.8175], ["N", "4a", 0.0761, 0.2548, 0.9424], ["N", "4a", 0.0796, 0.0332, 0.6287], ["N", "4a", 0.1982, 0.2048, 0.036], ["N", "4a", 0.2006, 0.0306, 0.1486], ["N", "4a", 0.3751, 0.3775, 0.4382]], "relaxed_in": "r²SCAN+rVV10", "starting_structure": "a calculated one from the Materials Cloud three-dimensional crystals database, as copied in the data set Massive Atomic Diversity"}, "values": {"r²SCAN_gap_without_the_coupling_eV": 3.46, "r²SCAN_gap_with_the_coupling_eV": 3.46, "valence_top_at": "Γ", "conduction_bottom_at": "Γ", "valence_spin_splitting_meV": 0, "valence_spin_splitting_coefficient_α_eV_Å": "under 0.05", "conduction_spin_splitting_meV": 0, "conduction_spin_splitting_coefficient_α_eV_Å": "under 0.05"}, "ground_state": {"method": "r²SCAN+rVV10", "program": "dft", "energy_above_hull_meV_per_atom": 419, "magnetic_order": "none"}, "notes_on_the_results": {"notes": ["Without the coupling, neither edge is a threefold level that lies clear of the other bands, so no split-off energy is given.", "Spins at the valence edge: the band's two branches lie within 1 meV of each other. Near Γ they have no splitting that is linear in k, or one with a coefficient under 0.05 eV Å. The fit gives about 0.005, which is too small to be resolved here.", "Spins at the conduction edge: the band's two branches lie within 1 meV of each other. Near Γ they have no splitting that is linear in k, or one with a coefficient under 0.05 eV Å."]}, "run_times": {"this_property": ["r²SCAN single point (20 atoms, 54 k-points): 17 s on 4 vCPUs (Intel Xeon).", "r²SCAN single point (20 atoms, 240 k-points): 17 s on 16 vCPUs (Intel Xeon).", "r²SCAN single point with band energies (20 atoms, 54 k-points, bands at 102 k-points): 18 s on 16 vCPUs (Intel Xeon).", "r²SCAN single point with band energies (20 atoms, 54 k-points, bands at 5 k-points): 13 s on 4 vCPUs (Intel Xeon).", "r²SCAN+SOC single point with band energies (20 atoms, 54 k-points, with a search for the band edges over many further k-points): 46 s on 16 vCPUs (Intel Xeon).", "Together these used 24 vCPU-minutes."]}}